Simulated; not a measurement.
{"formula": "Sn4As3", "space_group": "R-3m", "property": "phonon-limited electrical resistivity", "method": {"name": "Harmonic phonons and their coupling to the electrons by linear response in PBEsol, with spin–orbit coupling, and then the Boltzmann equation, whose result our own script scales to the converged plasma energy", "program": "dft", "known_error": "In our tests on 16 heavy metals it gave 0.6 to 1.3 times the measured resistivities, and typically 0.85 times."}, "notes": ["The mesh of phonons stands for a supercell 15 Å wide. The electrons' smearing of 0.4 eV, with which the phonons were calculated, can hide a weak charge-density wave. For the sums over the Fermi surface, the phonons and their coupling were interpolated onto a much denser mesh.", "The resistivity that is given without an axis is the inverse of the conductivity's mean over directions, the mean free path is a mean too, and the plasma energy a root mean square.", "In our tests on 19 superconductors, which were without spin–orbit coupling, λ in PBEsol missed the value inferred from experiment by a factor of 1.4 on average.", "It's in PBEsol since the DFT code's linear response in r²SCAN doesn't take spin–orbit coupling."], "caution": "Some of these results are doubtful; see the notes after them.", "structure": {"cell": {"a": 4.092, "c": 36.103}, "sites": [["Sn", "6c", 0, 0, 0.1357], ["Sn", "6c", 0, 0, 0.289], ["As", "3a", 0, 0, 0], ["As", "6c", 0, 0, 0.4297]], "relaxed_in": "r²SCAN+rVV10", "starting_structure": "a calculated one from the Materials Project"}, "values": {"resistivity_300K_microohm_cm": 18, "resistivity_by_axis_300K_microohm_cm": {"a": 15, "c": 34}, "resistivity_rise_300K_percent_per_K": 0.35, "resistivity_77K_microohm_cm": 3.4, "resistivity_of_8nm_wire_along_best_of_three_axes_300K_microohm_cm": 30, "current_weighted_mean_free_path_300K_nm": 9.7, "drude_lifetime_300K_fs": 9.2, "electronic_thermal_conductivity_by_wiedemann_franz_300K_W_per_m_K": 40, "plasma_energy_eV": 5.4, "plasma_energy_by_axis_eV": {"a": 6.0, "c": 4.0}, "root_mean_square_fermi_speed_1e6_m_per_s": 0.94, "states_of_both_spins_at_fermi_level_per_eV_per_atom": 0.31, "electron_phonon_coupling_lambda": 0.46, "transport_electron_phonon_coupling": 0.46, "phonon_energy_below_which_half_of_the_transport_coupling_lies_meV": 14, "phonon_energy_below_which_half_of_the_resistivity_at_77K_lies_meV": 11}, "measured": ["Measured: resistivity 34 μΩ cm (single crystal, in the basal plane, 300 K, four-probe)."], "ground_state": {"method": "r²SCAN+rVV10", "program": "dft", "energy_above_hull_meV_per_atom": 0, "magnetic_order": "none"}, "notes_on_the_results": {"notes": ["The values aren't for the structure given, but for the one to which it relaxes again in PBEsol without dispersion forces or spin–orbit coupling, where its volume is 1.4% smaller.", "In μΩ cm, the resistivity is 1207 times the transport coupling, λ_tr, over the square of the plasma energy in eV, times 0.98 for how fully 300 K excites the phonons, and times 0.99 for the rest: the current favours the states that scatter least, and the bands change within kT of the Fermi level. The rise with temperature and the value at 77 K are by Ziman's formula, which at 77 K lay 10 to 80% above the full Boltzmann equation in our tests.", "The wire is a square one along a, the best of three directions at right angles, whose walls scatter every electron diffusely. Wires in other directions may differ: in our two tests on cubic metals, they gave up to 7% more in NiAl, and about twice as much in ReO₃.", "The mean free path isn't scaled to the converged plasma energy, and its convergence with the mesh for the Fermi surface wasn't checked. With an eighth of the points on the mesh for the Fermi surface, the resistivity comes out 14% higher, and changes by up to 14% along single directions, and the wire's differs by 10%. That is usually mostly the coarser mesh's own error, and no error bar. The full mesh's density of states is within 3% of the converged one. The phonons' own mesh wasn't refined. At q = (0, 0, 1.5) and q = (0.5, 0, 0.5) in the reciprocal axes of the cell that is given, where a distortion would double the primitive cell, the phonons are merely interpolated, so an instability there could be missed."]}, "run_times": {"this_property": ["PBEsol single point, 2 runs (7 atoms): 6 s (64 k-points) and 14 s (675 k-points) on 4 vCPUs (AMD EPYC).", "PBEsol relaxation (7 atoms, 256 k-points, 6 steps): 17 s on 4 vCPUs (AMD EPYC).", "PBEsol+SOC DFPT electron–phonon coupling with its ground state, Boltzmann resistivity and Eliashberg equations (7 atoms, 128 k-points, 16-point q-mesh, 3,456-point fine k- and q-mesh): 2.4 h on 60 vCPUs (AMD EPYC).", "Together these used 144 vCPU-hours."]}}